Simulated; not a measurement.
{"formula": "Ti2VPtC", "space_group": "P4/mmm", "property": "magnetic ground state among collinear orders", "method": {"name": "r²SCAN", "program": "dft", "known_error": "On metals of V to Ni other than oxides and halides in our tests, it told rightly whether a magnet has a net moment or is an antiferromagnet in 82 of 96, made strong magnets' net moments 14% too large on average, and gave moments to 13 of 22 that have no magnetic order. Its competing phases and elements may have used any of our builds. Put on one zero, their energies agreed within 0.13 meV per atom in nine of ten, but about one magnetic run in fifty ended in another state."}, "notes": ["The moments are spins alone, and a site's is that within a sphere whose radius is about 0.4 of its atom's shortest bond.", "The values with spin–orbit coupling rest on a further run, with no atom moved and the spins started along c. All the others leave it out.", "Plain r²SCAN's moments in the antiferromagnetic metals that we tested were about right where the measured ones are large, but 1 to 2 μB too high where those are about 2 μB or less. Plain r²SCAN also gives moments, small or large, to many metals that have no magnetic order."], "caution": "Some of these results are doubtful; see the notes after them.", "values": {"magnetic_order": "antiferromagnetic", "kind_of_order_is_decided_in_this_method": true, "net_moment_μB_per_formula_unit": 0.0, "site_moments_μB": {"V": [0.99, -0.99]}, "with_spin_orbit": {"sizes_of_spin_moments_μB": {"V": 0.97}}, "without_it_on_the_same_k_points": {"sizes_of_spin_moments_μB": {"V": 0.99}}, "list_of_orders": [{"order": "the ground state's order (spins opposed in all of the V–V pairs at 3.91 Å and all at 4.17 Å)", "energy_meV_per_magnetic_atom": -26}, {"order": "spins opposed in all of the V–V pairs at 3.91 Å and half at 4.17 Å", "energy_meV_per_magnetic_atom": -10.2}, {"order": "spins opposed in none of the V–V pairs at 3.91 Å and half at 4.17 Å", "energy_meV_per_magnetic_atom": -4.4}, {"order": "parallel spins", "energy_meV_per_magnetic_atom": 0}]}, "structure": {"cell": {"a": 4.163, "c": 3.925}, "sites": [["Ti", "2e", 0, 0.5, 0.5], ["V", "1a", 0, 0, 0], ["Pt", "1c", 0.5, 0.5, 0], ["C", "1b", 0, 0, 0.5]], "relaxed_in": "r²SCAN", "starting_structure": "a calculated one from the Alexandria database"}, "ground_state": {"method": "r²SCAN", "program": "dft", "energy_above_hull_meV_per_atom": 70}, "notes_on_the_results": {"notes": ["By their coarse meshes of k-points, the list's energies can be several meV off.", "Spins are opposed in all of the V–V pairs at 3.93 Å and in all at 4.16 Å. The spins form alternating (111) layers, 2.4 Å apart.", "This is the lowest state found from seven collinear starts. The list's distances and energies, per V, are from rougher runs with fewer k-points, on the structure relaxed from parallel spins. With the two compared states relaxed and with the full k-points, this state lies 28 meV per V below parallel spins. The list leaves out further states, from +6.3 up."]}}